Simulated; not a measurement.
{"formula": "(H3O)UO2(HSeO3)(SeO4)", "space_group": "P2_1/c", "property": "effective masses", "method": {"name": "r²SCAN+rVV10 without spin–orbit coupling or phonons, as the bare bands' conductivity masses, averaged over each edge's carriers at 300 K", "program": "The DFT code and BoltzTraP2 26.3.1"}, "notes": ["A carrier's mass is the harmonic mean over directions.", "The distance to the next band is the least at one k-point, among the states within 0.1 eV of the edge.", "A density-of-states mass gives the effective density of states at 300 K, and can lie under the conductivity mass where a band isn't parabolic.", "Values are capped at 50 mₑ. A heavier mass is only rough, and the interpolation's noise can make it far too light.", "In reality an actinide's 5f bands are much changed by spin–orbit coupling and by correlation, which are left out, so the figures for any edge that is made of them are only a rough guide.", "Coordinates of k are in the reciprocal axes of the conventional cell.", "The remaining notes are on the crystal's structure and ground state.", "Where empty 5f levels set the gap, that in r²SCAN+rVV10 can be far narrower than a hybrid functional's, and we haven't tested it against measurement.", "With spin–orbit coupling a gap in r²SCAN+rVV10 is usually too narrow, so it needn't be nearer the real one than the gap without."], "caution": "Some of these results are doubtful; see the notes after them.", "values": {"electron_mass_mₑ": "over 50", "electron_masses_by_direction_mₑ": {"along b": 33, "at 15° from the normal to the bc plane": "over 50", "at 15° from c": "over 50"}, "electron_mass_within_layers_mₑ": 40, "electron_density_of_states_mass_mₑ": 24, "effective_density_of_conduction_states_at_300_K_per_cm3": 2.9e+21, "conduction_bottom_at": "zone-boundary point k = (0.5, 0, 0)", "distance_to_the_next_conduction_band_eV": 0.0, "hole_mass_mₑ": 12, "hole_masses_by_direction_mₑ": {"along b": 8.2, "at 17° from the normal to the bc plane": 11, "at 17° from c": 34}, "hole_mass_within_layers_mₑ": 9.4, "hole_density_of_states_mass_mₑ": 8.0, "effective_density_of_valence_states_at_300_K_per_cm3": 5.7e+20, "valence_top_at": "zone-boundary point k = (0.5, 0, 0)", "distance_to_the_next_valence_band_eV": 0.0}, "structure": {"cell": {"a": 7.92, "b": 10.517, "c": 11.818, "beta": 121.04}, "sites": [["U", "4e", 0.1811, 0.201, 0.3008], ["H", "4e", 0.2682, 0.6075, 0.6582], ["H", "4e", 0.3332, -0.0158, 0.0781], ["H", "4e", 0.3335, 0.6682, 0.5614], ["H", "4e", 0.5144, 0.6752, 0.3727], ["Se", "4e", 0.2657, 0.5383, 0.2323], ["Se", "4e", 0.2907, 0.6299, 0.9167], ["O", "4e", 0.0745, 0.6852, 0.8801], ["O", "4e", 0.0972, 0.5704, 0.2731], ["O", "4e", 0.229, 0.1156, 0.1912], ["O", "4e", 0.1364, 0.2203, 0.9153], ["O", "4e", 0.2945, 0.0224, 0.45], ["O", "4e", 0.2582, 0.5954, 0.5703], ["O", "4e", 0.3152, 0.1157, 0.7644], ["O", "4e", 0.3449, 0.6612, 0.8036], ["O", "4e", 0.4856, 0.5874, 0.3841], ["O", "4e", 0.4486, 0.7068, 0.0543]], "relaxed_in": "r²SCAN+rVV10", "starting_structure": "a calculated one from the Materials Project"}, "ground_state": {"method": "r²SCAN+rVV10", "program": "dft", "energy_above_hull_meV_per_atom": 7, "magnetic_order": "none"}, "notes_on_the_results": {"notes": ["Electrons, whose edge lies at the zone-boundary point k = (0.5, 0, 0): 32.7 mₑ along b, 53 at 15° from the normal to the bc plane and 4700 at 15° from c, with a harmonic mean of 61. Within the layers the mass runs from 32.7 mₑ along b to 53 at 15° from the normal to the bc plane, with a harmonic mean of 40.5, or 39.5 with the heavier counted as 50. Their density-of-states mass, with all bands and valleys, is 23.8 mₑ. At the edge's own wavevector, the next band lies 0.03 eV higher. Among the states within 0.1 eV of the edge, that vertical distance falls to zero.", "A check of the slopes at some points suggests that the interpolation makes the electrons about 8% too heavy.", "The remaining notes are on the crystal's structure and ground state.", "The crystal's relaxation moved far from the starting structure.", "The ground state's band edges weren't searched for again with spin–orbit coupling, so its gap with that may be too wide."], "on_the_method": {"known_error": "We have no test on bands as narrow as its electrons' and holes', whose masses depend strongly on the functional, and whose real carriers often hop as small polarons."}}, "run_times": {"this_property": ["r²SCAN+rVV10 single point with band energies, 5 runs (68 atoms, 12 k-points): from 18 s (bands at 1 k-point) to 4.4 min (bands at 320 k-points) on 16 vCPUs (Intel Xeon), summing to 12 min.", "BoltzTraP2, band interpolation and Boltzmann transport (68 atoms, 26 bands, 156 irreducible k-points): 4 s on 4 vCPUs (AMD EPYC).", "Together these used 3.2 vCPU-hours."]}}